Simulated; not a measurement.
{"formula": "ZnZrCl6", "space_group": "P-31c", "property": "refractive index and optical absorption", "method": {"name": "r²SCAN+rVV10 by independent particles, moved to HSE06's gap, without excitons, local fields, phonons or spin–orbit coupling", "program": "dft", "known_error": "In our tests on 54 crystals with direct gaps over 1.2 eV, it missed the refractive index measured below the gap by 3% on average, while Abbe numbers were about a quarter too high, and absorption near the edge was often only half the measured."}, "notes": ["Local fields would lower the index and the absorption most for light polarised perpendicular to its layers. In our tests on four layered semiconductors, that index less the one within the layers was 0.2 to 0.6 too high, so a large birefringence may be half the real one, and a small one many times too small or of the wrong sign.", "The onsets rest on HSE06's gap, which is too narrow in such halides, and leave out excitons, which lower a real edge and so take back part of that error. In our tests on five, that gap lay from 1.5 eV under the measured edge of absorption to 0.3 above it.", "The remaining notes are on the crystal's structure and ground state.", "The gap of a halide in r²SCAN+rVV10 is typically 25 to 35% too narrow, by our tests."], "structure": {"cell": {"a": 6.249, "c": 11.737}, "sites": [["Zn", "2a", 0, 0, 0.25], ["Zr", "2c", "1/3", "2/3", 0.25], ["Cl", "12i", 0.019, 0.3312, 0.1297]], "relaxed_in": "r²SCAN+rVV10", "starting_structure": "a calculated one, made by putting other elements into a structure from the Materials Project or the Crystallography Open Database and relaxing it with the learned potential PET-OMat"}, "values": {"refractive_index_at_long_wavelengths": 1.91, "electronic_permittivity": 3.64, "refractive_index_at_589_nm": 1.96, "refractive_index_at_589_nm_by_polarisation": {"across c": 1.98, "along c": 1.93}, "birefringence_at_long_wavelengths": 0.043, "birefringence_at_589_nm": 0.05, "abbe_number": 25, "onset_of_direct_absorption_at_1_per_μm_eV": 4.66, "onset_above_band_gap_eV": 0.05, "onset_of_direct_absorption_at_10_per_μm_eV": 4.8, "direct_absorption_at_589_nm_per_μm": 0, "efficiency_of_an_ideal_solar_cell_0.5_μm_thick_by_direct_absorption_percent": 0.0}, "ground_state": {"method": "r²SCAN+rVV10", "program": "dft", "energy_above_hull_meV_per_atom": 8, "magnetic_order": "none"}, "notes_on_the_results": {"notes": ["Every transition is moved up by 0.94 eV, which makes the least direct gap 4.65 eV, as in HSE06. The band gap in HSE06 is 4.61 eV, and without phonons nothing is absorbed between the two.", "The transition across r²SCAN+rVV10's least direct gap, at Γ, is weak: its Kane energy 2|p|²/m is 0.61 eV, as a mean over polarisations (0.92 across c and 0.00 along c). That is summed over the 2 transitions within about 0.03 eV of the lowest. The first transition at that point whose mean Kane energy is 1 eV or more lies 0.38 eV higher.", "The polarisations' onsets lie close together: their spread, from where one reaches 1 per μm to where all do, is 0.07 eV.", "Up to 12 eV, the mean ε₂, smoothed by 0.1 eV, has peaks of 5.9 at 5.3 eV, 5.1 at 7.9 eV, 4.2 at 8.8 eV and 5.2 at 10.1 eV."]}, "run_times": {"this_property": ["HSE06 single point with band energies (16 atoms, 18 k-points, bands at 5 k-points): 21 s on 16 vCPUs (AMD EPYC).", "r²SCAN+rVV10 single point with independent-particle optics (16 atoms, 48 k-points, 149 bands, k·p interpolation between the k-points): 64 s on 4 vCPUs (Intel Xeon).", "r²SCAN+rVV10 single point with independent-particle optics (16 atoms, 48 k-points, 1 k-point for the optics, 47 empty bands): 35 s on 4 vCPUs (Intel Xeon).", "Together these used 12 vCPU-minutes."]}}